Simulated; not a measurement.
{"formula": "NbVO4", "space_group": "C2/c", "property": "relaxed structure and formation energy", "method": {"name": "r²SCAN+U (U = 1 eV on V)", "program": "dft", "known_error": "On oxides and halides with a U in our tests, it missed measured formation enthalpies by 0.03 eV per atom and volumes by 1% on average. Its competing phases and elements may have used any of our builds. Put on one zero, their energies agreed within 0.13 meV per atom in nine of ten, but about one magnetic run in fifty ended in another state."}, "notes": ["A learned potential took the relaxation's first steps, and DFT finished it. No distortion of lower symmetry was looked for, except any that an order of spins or orbitals brings, so the crystal may be unstable against one.", "The hull is built from a list of measured and predicted phases of these elements, in the same method. Most of those were relaxed by a learned potential and then loosely by DFT, which in a few left the potential's cell as it was.", "The energies of the metals with a U, and of O₂, F₂ and Cl₂, each have a shift that is fitted to measured formation enthalpies.", "A label such as O1 counts that element's sites, in the structure's order.", "The formation energy is relative to bcc Nb, V's fitted energy and O₂'s fitted energy.", "Its gap is called direct or indirect in the zone of the magnetic cell, which is twice as large as the crystal's primitive cell and folds its bands.", "In our tests on oxides, the gap in r²SCAN with a U missed measured ones by 0.5 eV on average, and was about as often too wide as too narrow.", "r²SCAN+U can choose the wrong magnetic order, or give one to a crystal that really has none."], "caution": "Some of these results are doubtful; see the notes after them.", "values": {"formation_energy_eV_per_atom": -2.756, "energy_above_hull_meV_per_atom": 78, "band_gap_eV": 1.05, "gap_is_direct": false, "least_direct_gap_eV": 1.08, "density_g_per_cm3": 5.65, "volume_Å3_per_atom": 10.17, "magnetic_order": "antiferromagnetic", "kind_of_order_is_decided_in_this_method": true, "net_moment_μB_per_formula_unit": 0.0, "dimensions_of_bonding": 3, "is_polar": false, "nearest_neighbours_Å": {"Nb–O": 1.94, "V–O": 1.95}, "neighbours": {"Nb": "8 O (4 at 1.94 to 2.01 and 4 at 2.25 to 2.36 Å)", "V": "6 O (4 at 1.95 and 2 at 2.17 Å) [2 more O at 2.86 Å]", "O1": "2 Nb at 1.94 and 2.25 Å and 1 V at 1.95 Å", "O2": "2 V at 1.95 and 2.17 Å and 2 Nb at 2.01 and 2.36 Å"}, "shortest_distances_of_other_pairs_Å": {"V–V": 3.16, "Nb–V": 3.32, "Nb–Nb": 3.45}, "lowest_mixture_of_other_formulas": [{"formula": "Nb2O5", "space_group": "C2/c", "share_of_atoms": 0.583, "formation_energy_eV_per_atom": -2.995, "structure_is_from": "the Materials Project"}, {"formula": "V2O3", "space_group": "C2/c", "share_of_atoms": 0.417, "formation_energy_eV_per_atom": -2.517, "structure_is_from": "the Materials Project"}], "energy_above_that_mixture_meV_per_atom": 39}, "structure": {"cell": {"a": 6.596, "b": 10.305, "c": 4.872, "beta": 132.5}, "sites": [["Nb", "4e", 0, 0.1314, 0.25], ["V", "4e", 0, 0.5975, 0.25], ["O", "8f", 0.199, 0.2905, 0.6786], ["O", "8f", 0.2384, 0.0357, 0.7364]], "relaxed_in": "r²SCAN+U (U = 1 eV on V)", "before_relaxation": {"source": "a calculated one from the Materials Project", "space_group": "C2/c", "cell": {"a": 6.637, "b": 10.38, "c": 4.959, "beta": 131.88}, "sites": [["Nb", "4e", 0, 0.1317, 0.25], ["V", "4e", 0, 0.5937, 0.25], ["O", "8f", 0.1881, 0.2904, 0.664], ["O", "8f", 0.2349, 0.0345, 0.7385]]}}, "notes_on_the_results": {"notes": ["Through its 8 O, Nb shares edges with 4 Nb and 4 V, and corners with 4 V. Through its 6 O, V shares edges with 4 Nb and 2 V, and corners with 4 Nb.", "The crystal lies 78 meV per atom above another structure of this formula, one from OQMD in space group C2/m. That structure has a formation energy of −2.834 eV per atom and 12.8 Å³ per atom, and is listed with 12 atoms in its primitive cell. On its own mesh of k-points, that structure's gap is 1.5 eV in r²SCAN+U (a full calculation may find another magnetic order, and a gap that differs by about 1 eV).", "Occupations of the d shells' natural orbitals, out of 1 for each spin, with U = 1 eV on V: V, majority 0.98, 0.97, 0.24, 0.23, 0.14 and minority 0.21, 0.20, 0.11, 0.09, 0.06.", "The electrons with a U may settle in several states, and this is the lowest that a search found in this cell."]}, "run_times": {"relaxation_and_ground_state": ["The learned potential PET-OMat, first guess at the structure, which DFT may not use (12 atoms): 11 s on 4 vCPUs (AMD EPYC).", "r²SCAN+U single point, 10 runs: from 9 s (12 atoms, 144 k-points, light settings) to 22 s (12 atoms, 144 k-points, spin-polarised, light settings) on 4 vCPUs (AMD EPYC), summing to 2.6 min.", "r²SCAN+U single point, 13 runs (spin-polarised): from 11 s (24 atoms, 72 k-points, light settings) to 43 s (48 atoms, 48 k-points, light settings) on 16 vCPUs (AMD EPYC), summing to 3.6 min.", "r²SCAN+U search for the lowest filling of the orbitals, 2 runs (spin-polarised, light settings): 16 s (24 atoms, 12 k-points) and 31 s (12 atoms, 3×3×3 k-mesh) on 4 vCPUs (AMD EPYC).", "r²SCAN+U relaxation (12 atoms, 144 k-points, spin-polarised, 8 steps): 18 s on 16 vCPUs (AMD EPYC).", "r²SCAN+U single point with band energies, 3 runs (24 atoms, 180 k-points, spin-polarised): from 28 s (bands at 45 k-points) to 56 s (bands at 174 k-points) on 16 vCPUs (AMD EPYC), summing to 1.9 min.", "Together these used 1.8 vCPU-hours."]}}